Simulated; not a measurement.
{"formula": "BaSrAg5Al5", "space_group": "Amm2", "property": "electric field gradients and quadrupole couplings", "method": {"name": "r²SCAN", "program": "dft", "known_error": "In our tests on 74 crystals, 83 quadrupole couplings of various elements lay typically 10% from the measured ones, and within 25% four times in five, though small ones can be far off."}, "notes": ["The gradients are for atoms at rest. Vzz is the tensor's principal value of largest size. A coupling is the size of eQVzz/h, for the isotope's tabulated quadrupole moment Q (Stone, IAEA, INDC(NDS)-0833, 2021). A site's number counts its element's sites in the structure's order."], "caution": "Some of these results are doubtful; see the notes after them.", "structure": {"cell": {"a": 5.473, "b": 10.877, "c": 8.758}, "sites": [["Ba", "2a", 0, 0, 0], ["Sr", "2b", 0.5, 0, 0.358], ["Ag", "2a", 0, 0, 0.6036], ["Ag", "4d", 0, 0.1922, 0.3797], ["Ag", "4e", 0.5, 0.1955, 0.9286], ["Al", "2b", 0.5, 0, 0.7447], ["Al", "8f", 0.2501, 0.2076, 0.6554]], "relaxed_in": "r²SCAN", "starting_structure": "a calculated one, made by putting other elements into a structure from the Materials Project or the Crystallography Open Database and relaxing it with the learned potential PET-OMat"}, "values": {"sites": {"Ba": {"Vzz_1e21_V_per_m2": 4.98, "asymmetry": 0.84, "isotope": "137Ba", "quadrupole_coupling_size_MHz": 28.4, "highest_NQR_line_MHz": 15.8}, "Sr": {"Vzz_1e21_V_per_m2": 3.6, "asymmetry": 0.56, "isotope": "87Sr", "quadrupole_coupling_size_MHz": 26.5, "highest_NQR_line_MHz": 4.31}, "Ag1": {"Vzz_1e21_V_per_m2": 5.21, "asymmetry": 0.25}, "Ag2": {"Vzz_1e21_V_per_m2": 9.12, "asymmetry": 0.44}, "Ag3": {"Vzz_1e21_V_per_m2": 6.76, "asymmetry": 0.72}, "Al1": {"Vzz_1e21_V_per_m2": 1.23, "asymmetry": 0.3, "Vzz_axis": "along a", "isotope": "27Al", "quadrupole_coupling_size_MHz": 4.36, "highest_NQR_line_MHz": 1.29}, "Al2": {"Vzz_1e21_V_per_m2": -0.97, "asymmetry": 0.23, "Vzz_axis": "at 22° to its shortest bond (to Ag)", "isotope": "27Al", "quadrupole_coupling_size_MHz": 3.44, "highest_NQR_line_MHz": 1.02}}}, "ground_state": {"method": "r²SCAN", "program": "dft", "energy_above_hull_meV_per_atom": 6, "magnetic_order": "none"}, "notes_on_the_results": {"notes": ["By Löwdin's projections, Al1's p orbital along the axis of Vzz holds 0.79 electrons, and the two across it 0.85 each on average; Al2's p orbital along the axis of Vzz holds 0.94 electrons, and the two across it 0.82 each on average. These counts move charge from anions to cations, so they compare only between sites with like neighbours, and to about 0.03 electron. In our tests an imbalance of under 0.2 electron followed the gradient poorly.", "At Ba, Sr, Ag1, Ag2 and Ag3, a coarser mesh of k-points may change the gradient by up to a quarter, or by 0.04 × 10²¹ V/m² where it is small.", "Where the asymmetry is near 1, Vzz's sign and axis say little."]}, "run_times": {"this_property": ["r²SCAN single point with electric field gradients, 2 runs (12 atoms): 15 s (360 k-points) and 24 s (720 k-points) on 16 vCPUs (AMD EPYC).", "r²SCAN single point (12 atoms, 360 k-points): 20 s on 16 vCPUs (AMD EPYC).", "Together these used 16 vCPU-minutes."]}}